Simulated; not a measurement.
{"formula": "AgCu(BF4)2", "space_group": "P-3m1", "property": "effective masses", "method": {"name": "r²SCAN without spin–orbit coupling or phonons, as the bare bands' conductivity masses, averaged over each edge's carriers at 300 K", "program": "The DFT code and BoltzTraP2 26.3.1"}, "notes": ["A carrier's mass is the harmonic mean over directions.", "The distance to the next band is the least at one k-point, among the states within 0.1 eV of the edge.", "Values are capped at 50 mₑ. A heavier mass is only rough, and the interpolation's noise can make it far too light.", "The remaining notes are on the crystal's structure and ground state.", "r²SCAN puts Cu's and Ag's filled d levels too high, so such a compound's gap is typically 1 to 2 eV too narrow, and can close."], "caution": "Some of these results are doubtful; see the notes after them.", "values": {"electron_mass_mₑ": 0.69, "electron_masses_by_direction_mₑ": {"in the ab plane": 0.69, "along c": 0.71}, "electron_density_of_states_mass_mₑ": 0.69, "effective_density_of_conduction_states_at_300_K_per_cm3": 1.4e+19, "conduction_bottom_at": "Γ", "distance_to_the_next_conduction_band_eV": 2.32, "hole_mass_mₑ": "over 50", "hole_masses_by_direction_mₑ": {"in the ab plane": "over 50", "along c": "over 50"}, "hole_density_of_states_mass_mₑ": "over 50", "valence_top_at": "L", "distance_to_the_next_valence_band_eV": 0.0}, "structure": {"cell": {"a": 5.101, "c": 7.027}, "sites": [["Ag", "1a", 0, 0, 0], ["Cu", "1b", 0, 0, 0.5], ["B", "2d", "1/3", "2/3", 0.2135], ["F", "2d", "1/3", "2/3", 0.0163], ["F", "6i", 0.1833, 0.8167, 0.2811]], "relaxed_in": "r²SCAN", "starting_structure": "a calculated one from the Alexandria database"}, "ground_state": {"method": "r²SCAN", "program": "dft", "energy_above_hull_meV_per_atom": 65, "magnetic_order": "none"}, "notes_on_the_results": {"notes": ["Holes, whose edge lies at L: 490 mₑ in the ab plane and 1600 along c, with a harmonic mean of 630. Their density-of-states mass, with all bands and valleys, is 71 mₑ. At the edge's own wavevector, the next band lies 0.03 eV lower. Among the states within 0.1 eV of the edge, that vertical distance falls to zero.", "HSE06 puts the valence top at M, so the holes' masses may differ from these.", "With spin–orbit coupling the valence top is at M, so the holes' masses may differ from these.", "The gap of these bands, 1.17 eV, is well under HSE06's with spin–orbit coupling, 3.29, so their edges may be other states than the real ones, or have other shapes."], "on_the_method": {"known_error": "We have no test on bands as narrow as its holes', whose masses depend strongly on the functional, and whose real carriers often hop as small polarons."}}, "run_times": {"this_property": ["r²SCAN single point with band energies, 4 runs (12 atoms, 72 k-points): from 6 s (bands at 1 k-point) to 10 s (bands at 50 k-points) on 4 vCPUs (AMD EPYC), summing to 33 s.", "r²SCAN single point with band energies, 2 runs (12 atoms, 72 k-points, bands at 320 k-points): 7 to 17 s each on 16 vCPUs (AMD EPYC).", "BoltzTraP2, band interpolation and Boltzmann transport (12 atoms, 6 bands, 117 irreducible k-points): 6 s on 4 vCPUs (AMD EPYC).", "Together these used 9.0 vCPU-minutes."]}}